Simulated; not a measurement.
{"film": "amorphous In–Zn oxide (In:Zn = 1:2)", "defect": "a doubly ionised oxygen vacancy", "series": "Oxygen vacancies in whole cells of amorphous In–Ga–Zn oxides, from film to film", "method": "Plane-wave PAW DFT in our DFT code, at the one k-point (¼, ¼, ¼) and at the film's own fixed lattice. r²SCAN found the structures, with the middle of a smooth cutoff at 330 eV in the searches and then at 540 eV. HSE06, DD-PBE0 and HISS are single points at those structures, at 510 eV. DD-PBE0 has 1/ε∞ = 0.249 of exact exchange, by the film's calculated ε∞, and HISS is a double range-separated hybrid. An even number of electrons was relaxed without spin, and then tested for a lower magnetic state in r²SCAN, but not in the hybrids. \"HSE06, relaxed\" has each structure converged again in HSE06. The search alone was at the k-point (½, ½, ½). A site is named by the metals about its O in the perfect film. A vacancy's site is the O's place that is left over when all O are matched to those by the least movement. The vacancy was relaxed at every O, and again with each near O halfway into it. Further starts came from a learned potential, which relaxed nine hard shakes at every O, and annealed the 16 lowest sites for 16 ps at up to 900 K. The neutral vacancy was relaxed at every O and about the lowest ionised forms, with metals drawn together, but had no anneal of its own, which may raise the level. A neutral form counts only if it keeps its electrons, though one that gives them to the conduction band may lie lower. A minimum or a hop wasn't kept if its atoms that move over 0.5 Å (16 or more, for a neutral form) form a chain across the cell, and so join their own images. A glass can relax for good when it's disturbed. So at low or limiting minima the defect was undone and the film relaxed, and any gain of over 0.05 eV was added back there, and at each minimum that is nearer to that film than to the first. That test can miss a gain, so a low site may still owe some of its depth to one. It can also find a gain that a form hadn't taken, which puts that form too high. A vacancy's O was put back in its own place and in other holes, 24 of them for the lowest sites. A minimum's chain across the cell was counted from the first film. But once the search had ended, up to two refused minima of charge +2 were tested further, if they lay over 0.05 eV under the lowest and had no chain as counted from a film that had relaxed for good. Each was kept if it stayed that low after more tests for a gain, and also after allowing for its change against plain vacancies in a cell four times as large. A gain that those tests found was also added back at any kept minimum that is nearer to its film than to every earlier one. The table's energies are r²SCAN single points at 540 eV on the search's structures. An O's lowest minimum may also be one that the search for hops came upon, and the low sites were searched hardest. The cell's lowest were relaxed again at 540 eV. A linear fit of ours, of the hybrids' energies to interatomic distances, then picked any further minima of charge +2 that a hybrid might put under the lowest, and up to three of those were converged too. One was passed over if it lay in another relaxed film, or if its own or a neighbour's undoing showed a gain in r²SCAN, or by that fit one of over half its depth in a hybrid. No value is the fit's. A formation energy has the Fermi level at the same method's conduction edge, with the atoms at rest, counts O from ½O₂ and H from ½H₂, and has Kumagai and Oba's correction for a charge's images, as the mean over the cell's converged structures at that charge. The level is the Fermi level at which the lowest forms that were found at the two charges tie, wherever they lie in the cell. It's counted from that edge, so one in the gap is negative. Lengths, charges and harmonic wavenumbers are r²SCAN's. In, Ga and Zn count as bonded to O within 2.65, 2.35 and 2.5 Å, and to H within 2.45, 2.2 and 2.25. A bond to O is broken or made if it passes that by 0.15 Å on both sides.", "film's_making": "The film is modelled by 7 cubic, periodic and stoichiometric cells of 156 atoms, with no surface and no hydrogen of their own. A learned potential cooled each from a melt, at 10 K/ps from 1,900 to 700 K, at no pressure. 1 more of this film's cells was dropped for beginning to crystallise. r²SCAN relaxed the cells to zero pressure, though a cube keeps a shear stress of about 1 GPa, and aged them: it put a vacancy (neutral, and +2) or a proton at each O, or a hydride beside each metal atom, relaxed, undid that and relaxed again, and kept any form that was over 0.04 eV lower with no O–O or metal–metal bond. A wider search can still find lower ones. A sputtered or ALD film isn't made so, and its structure may differ.", "known_errors": "In six cells of different compositions, r²SCAN's search for the ionised vacancy went on with more starts at every O, about 65% more hops and a longer anneal at 1,000 K, which lowered the lowest site in two, by 0.05 and 0.15 eV (2 and 10% of the long-range barrier). None of those cells was of lowered density. A minimum that is nearer to several relaxed films than to the first takes the greatest of their gains, which may be too much. At the search's own sites every method takes r²SCAN's gain, which the lowest has in about a third of the cells. Some of a site's depth in a hybrid may be a gain of the film's that r²SCAN lacks. The remaining tests were of defects at single sites in such films. Forms in five compositions were relaxed again in cells eight times as large, in r²SCAN at the lower cutoff and with no new search. Some bare vacancies then gave their electrons to the band, and fell by 0.4 to 1.5 eV (30% of r²SCAN's gap or more), so the small cell can hold forms that a film wouldn't. They were all three neutral ones whose filled level lay within 0.3 eV of the conduction edge, three of 13 from there to 0.7, and seven of nine at +1 within 0.6, but none of 13 deeper forms. With electrons kept at the defect, 39 levels moved by 0.05 eV (root mean square; 4% of that gap), and 81 formation energies by 0.06, but 20 others, in which more than five atoms move over 0.5 Å, by 0.18 (15%). At the same structures, 16 r²SCAN levels differed in VASP by 0.04 eV, and 40 formation energies by 0.07 (root mean squares; 3 and 5% of the gap). From each method's conduction edge, 29 levels lay on average 0.57 eV higher in r²SCAN than in the RPA with G₀W₀'s edge, and 0.40 higher in HSE06 (19 and 14% of G₀W₀'s gap). DD-PBE0's and HISS's differed from the RPA's by 2 and 5% of it (root mean squares), though their gaps are 17% wider.", "lab_check": "We found no measured thermodynamic level or formation energy of this defect in an amorphous film, so those and their trends with composition are unchecked. In crystalline ZnO, each method makes the vacancy deep, with no stable +1 charge, as is observed. Its filled level's depth there was 32% (1.0 eV) less than its absorption peak's energy in HSE06, which misses our bar of 0.8 eV, and 9 to 11% less in DD-PBE0 and HISS. With no bar set, 53 neutral vacancies' filled levels in amorphous InGaZnO₄ were compared with the mean optical depths of states in two sorts of transistor, which were put down to vacancies only by comparison with DFT. On average HSE06's were 17 and 31% too shallow, DD-PBE0's 36 and 13% too deep, and HISS's within 15%. HSE06's gap of amorphous InGaZnO₄ is 21% under measured ones, and DD-PBE0's and HISS's are 8 to 9% over.", "cell": {"name": "cell 4", "atoms": "In24 Zn48 O84", "side_Å": 12.48, "film's_density_g/cm³": 6.17, "defects_per_cm³": "5e+20"}, "table_in_r²SCAN": {"columns": "the O that was taken out and its metals; after a plain relaxation, the O whose place is vacant, the furthest move of an atom in Å and the energy; and the energy of the lowest minimum that was found with the first O's place vacant. Energies are in eV, over the table's lowest.", "rows": ["72 Zn4 72 0.9 1.85 1.85", "73 Zn4 73 1.2 1.61 1.30", "74 In2Zn3 74 0.7 1.10 0.62", "75 In2Zn2 84 1.8 1.36 none", "76 In2Zn2 76 0.6 2.36 2.36", "77 In2Zn2 84 1.9 1.26 none", "78 InZn3 78 1.0 1.11 1.11", "79 In2Zn2 79 0.7 2.34 1.69", "80 In2Zn2 80 0.7 1.43 1.39", "81 In2Zn2 81 0.8 1.86 1.73", "82 InZn3 82 1.0 2.59 2.56", "83 InZn2 83 0.7 1.11 1.11", "84 InZn2 84 1.0 1.26 0.58", "85 In2Zn2 85 0.7 2.02 2.02", "86 In3Zn 86 1.3 1.93 1.93", "87 In2Zn2 87 0.5 1.72 1.00", "88 In2Zn 132 3.1 0.41 2.41", "89 In3Zn 89 1.1 0.93 0.93", "90 InZn3 90 0.8 1.95 1.67", "91 InZn3 149 2.6 0.09 none", "92 In2Zn2 92 0.9 1.32 0.53", "93 In2Zn3 93 0.5 1.11 1.11", "94 InZn3 94 0.7 2.71 2.71", "95 In2Zn 95 0.8 1.06 0.90", "96 In2Zn2 96 1.0 1.92 1.78", "97 In3Zn 97 0.6 2.11 2.11", "98 InZn3 137 2.2 0.50 1.56", "99 InZn3 99 0.6 2.12 1.15", "100 In2Zn2 137 2.9 0.45 1.76", "101 In2Zn2 101 1.2 1.80 1.77", "102 Zn5 153 2.4 0.21 0.31", "103 InZn3 103 1.0 2.37 1.92", "104 InZn3 104 1.1 0.62 0.54", "105 Zn4 105 0.8 1.71 1.71", "106 In3Zn2 106 1.2 1.69 1.63", "107 InZn2 107 1.3 0.86 0.57", "108 InZn3 108 0.8 1.20 1.08", "109 InZn2 109 0.6 1.21 0.59", "110 In2Zn2 110 0.7 1.91 1.91", "111 In2Zn2 111 1.0 1.35 1.19", "112 InZn3 112 1.4 1.30 0.90", "113 In2Zn 113 1.2 2.23 2.05", "114 In2Zn2 114 0.8 0.70 0.44", "115 InZn3 115 0.8 1.78 1.52", "116 In2Zn2 116 1.2 1.62 1.62", "117 In4 117 0.4 1.91 1.55", "118 In2Zn2 118 1.0 2.16 1.69", "119 InZn3 119 0.6 1.00 0.97", "120 Zn4 120 1.4 1.16 1.16", "121 InZn3 140 1.9 1.19 1.53", "122 In2Zn2 122 1.0 1.32 1.18", "123 In2Zn2 123 0.5 1.70 1.46", "124 InZn3 124 1.2 1.58 1.58", "125 Zn4 153 2.6 0.22 0.43", "126 InZn3 126 0.7 1.94 1.94", "127 InZn3 127 0.6 1.46 1.46", "128 InZn3 128 0.5 1.02 0.96", "129 InZn3 129 0.7 2.10 1.92", "130 InZn3 130 0.6 1.23 1.04", "131 InZn2 131 0.7 1.07 0.33", "132 In2Zn2 132 0.5 0.41 0.29", "133 In2Zn2 133 1.3 1.20 1.10", "134 In4 134 1.1 2.43 2.43", "135 In3Zn 135 1.5 1.04 1.04", "136 InZn3 136 1.0 1.93 1.68", "137 InZn3 137 1.0 0.34 0.15", "138 In2Zn 138 0.6 2.10 2.10", "139 Zn3 139 0.6 1.10 0.85", "140 In2Zn2 140 1.2 1.19 0.88", "141 InZn3 141 1.4 0.62 0.62", "142 In2Zn2 142 1.0 1.76 1.76", "143 In2Zn2 143 1.2 1.25 1.22", "144 InZn3 144 0.5 2.37 2.37", "145 InZn3 145 0.8 1.64 1.63", "146 In2Zn 146 0.9 2.33 2.33", "147 In2Zn2 147 0.5 1.41 1.33", "148 InZn3 148 1.2 0.55 0.24", "149 In2Zn2 149 0.8 0.06 0.00", "150 In2Zn2 150 1.0 2.00 2.00", "151 In4 151 1.1 1.72 1.62", "152 In2Zn 152 0.5 1.38 1.25", "153 InZn3 153 0.7 0.35 0.00", "154 InZn3 154 1.0 0.59 0.59", "155 Zn4 155 0.9 1.79 1.79"], "after_a_plain_relaxation": {"mean_eV": 1.41, "standard_deviation_eV": 0.63, "mean_by_metals_eV": {"InZn2": "1.10 at 5 sites", "InZn3": "1.37 at 28 sites", "Zn4": "1.39 at 6 sites", "In2Zn2": "1.48 at 27 sites", "In3Zn": "1.51 at 4 sites", "In2Zn": "1.58 at 6 sites", "In4": "2.02 at 3 sites"}}}, "cell's_gap_eV": {"r²SCAN": 0.91, "HSE06": 2.02, "DD-PBE0": 2.7, "HISS": 2.91, "HSE06, relaxed": 2.09}, "lowest_at_charge_+2": [{"site": "O 153 (InZn3)", "its_metals_in_the_perfect_film_(and_how_many_O_each_has)": "Zn at 2.00 Å (4 O), Zn at 2.00 Å (4 O), Zn at 2.04 Å (4 O), In at 2.17 Å (6 O)", "film's_change": {"furthest_move": "O by 1.46 Å", "move_over_0.5_Å": "2 O and 4 Zn", "bonds_broken": "1 In–O and 2 Zn–O", "bonds_made": "4 Zn–O"}, "atoms_within_3.5_Å_xyz": "O 0.24 1.41 -0.46; Zn -1.73 0.74 -0.31; In 0.73 1.56 1.55; Zn 0.51 0.42 -2.22; O -2.28 -1.12 0.00; O 1.45 -0.41 2.11; Zn -1.28 -1.56 -1.72; O -1.49 0.36 -2.29; O 0.67 -1.71 -2.19; Zn 1.89 -2.00 0.96; Zn -1.28 -2.47 1.07; O 0.43 -3.19 0.41; O -1.53 -1.35 2.74; O -1.01 1.88 2.74; O -2.63 2.24 0.42", "formation_energy_eV": {"r²SCAN": 1.35, "HSE06": 1.38, "DD-PBE0": 2.0, "HISS": 2.29, "HSE06, relaxed": 1.44}}, {"site": "O 149 (In2Zn2)", "its_metals_in_the_perfect_film_(and_how_many_O_each_has)": "Zn at 1.96 Å (4 O), Zn at 1.97 Å (4 O), In at 2.20 Å (6 O), In at 2.24 Å (6 O)", "film's_change": {"furthest_move": "O by 1.42 Å", "move_over_0.5_Å": "2 O and 6 Zn", "bonds_broken": "4 Zn–O", "bonds_made": "4 Zn–O"}, "atoms_within_3.5_Å_xyz": "O -1.17 -0.87 0.29; Zn -1.17 1.18 -0.16; O 0.34 1.88 -1.17; In 2.07 -0.03 -1.15; In -0.68 -0.67 2.29; Zn -0.81 -2.04 -1.28; O -1.22 1.63 1.75; O 0.97 -1.70 -1.96; O 2.44 -1.16 0.62; O 2.67 1.54 0.17; O 0.90 0.42 3.06; O -2.66 1.30 -1.43", "formation_energy_eV": {"r²SCAN": 1.35, "HSE06": 1.4, "DD-PBE0": 2.02, "HISS": 2.35, "HSE06, relaxed": 1.46}}, {"site": "O 153 (InZn3)", "its_metals_in_the_perfect_film_(and_how_many_O_each_has)": "Zn at 2.00 Å (4 O), Zn at 2.00 Å (4 O), Zn at 2.04 Å (4 O), In at 2.17 Å (6 O)", "film's_change": {"furthest_move": "O by 1.45 Å", "move_over_0.5_Å": "3 O and 5 Zn", "bonds_broken": "2 In–O and 2 Zn–O", "bonds_made": "1 In–O and 4 Zn–O"}, "atoms_within_3.5_Å_xyz": "O 0.28 1.40 -0.46; Zn -1.68 0.71 -0.32; In 0.71 1.57 1.55; Zn 0.54 0.45 -2.24; O -2.25 -1.15 0.01; O 1.46 -0.40 2.11; Zn -1.20 -1.58 -1.68; O -1.46 0.33 -2.29; O 0.72 -1.67 -2.18; Zn 1.90 -1.98 0.94; Zn -1.25 -2.49 1.07; O 0.47 -3.20 0.40; O -2.52 2.21 0.47; O -1.50 -1.35 2.74", "formation_energy_eV": {"r²SCAN": 1.4, "HSE06": 1.41, "DD-PBE0": 2.03, "HISS": 2.26, "HSE06, relaxed": 1.47}}, {"site": "O 149 (In2Zn2)", "its_metals_in_the_perfect_film_(and_how_many_O_each_has)": "Zn at 1.96 Å (4 O), Zn at 1.97 Å (4 O), In at 2.20 Å (6 O), In at 2.24 Å (6 O)", "film's_change": {"furthest_move": "O by 1.37 Å", "move_over_0.5_Å": "7 O, 5 Zn and 1 In", "bonds_broken": "4 In–O and 3 Zn–O", "bonds_made": "2 In–O and 5 Zn–O"}, "atoms_within_3.5_Å_xyz": "O -1.01 -1.78 0.44; In 2.00 -0.01 -1.02; O 0.39 1.96 -1.07; In -0.57 -0.76 2.18; Zn -1.31 2.10 -0.09; O 2.18 -1.13 0.76; O -1.11 1.58 1.77; Zn -0.88 -2.02 -1.56; O 0.99 -1.69 -1.95; O 2.83 1.52 0.28; O 1.01 0.29 3.07; O -2.71 1.34 -1.30; Zn -3.04 -1.67 0.44", "formation_energy_eV": {"r²SCAN": 1.43, "HSE06": 1.59, "DD-PBE0": 2.21, "HISS": 2.66, "HSE06, relaxed": 1.65}}, {"site": "O 153 (InZn3)", "its_metals_in_the_perfect_film_(and_how_many_O_each_has)": "Zn at 2.00 Å (4 O), Zn at 2.00 Å (4 O), Zn at 2.04 Å (4 O), In at 2.17 Å (6 O)", "film's_change": {"furthest_move": "O by 1.35 Å", "move_over_0.5_Å": "6 O, 6 Zn and 1 In", "bonds_broken": "4 In–O and 5 Zn–O", "bonds_made": "4 In–O and 7 Zn–O"}, "atoms_within_3.5_Å_xyz": "O 0.93 1.71 -0.66; Zn 0.54 0.32 -2.08; O 1.19 -0.57 1.77; In 0.73 1.54 1.42; Zn 1.46 -1.75 0.08; Zn -2.32 0.63 -0.55; O -2.30 -1.27 -0.09; O 0.68 -1.75 -1.88; O -1.40 0.28 -2.29; Zn -1.35 -1.64 -1.83; Zn -1.31 -2.57 1.06; O -2.32 2.19 0.47; O 0.40 -3.36 0.41; O -0.87 1.83 2.78; O -1.62 -1.43 2.70", "formation_energy_eV": {"r²SCAN": 1.45, "HSE06": 1.61, "DD-PBE0": 2.23, "HISS": 2.68, "HSE06, relaxed": 1.68}}], "lowest_at_charge_0,_from_204_starts": [{"site": "O 91 (InZn3)", "trapped_electrons": {"of_the_highest_filled_level": "In with 4 O has 19% (and gains 0.68 e), Zn with 3 O has 16% (and gains 0.37 e)", "closest_of_those_metals": "In–Zn at 2.54 Å, against 3.13 in the perfect film"}, "film's_change": {"furthest_move": "Zn by 0.95 Å", "move_over_0.5_Å": "7 Zn", "bonds_broken": "5 Zn–O", "bonds_made": "5 Zn–O"}, "atoms_within_3.5_Å_xyz": "In 1.37 0.63 0.80; Zn 0.80 -0.27 -1.50; Zn -1.29 -1.43 1.26; Zn -2.18 0.30 -0.90; O -1.96 1.40 0.67; O -0.89 -0.09 -2.40; O 1.35 -2.17 -1.60; O 0.77 2.75 1.09; O -2.71 -1.45 -0.03; O 2.44 -1.27 1.47; O -0.21 -3.01 1.37; O 1.39 0.91 2.93; In 1.74 -2.95 0.35", "formation_energy_eV": {"r²SCAN": 2.73, "HSE06": 2.47, "DD-PBE0": 2.48, "HISS": 2.84, "HSE06, relaxed": 2.49}}, {"site": "O 89 (In3Zn)", "trapped_electrons": {"of_the_highest_filled_level": "In with 4 O has 19% (and gains 0.67 e), In with 4 O has 13% (and gains 0.43 e)", "closest_of_those_metals": "In–In at 2.99 Å, against 3.62 in the perfect film"}, "film's_change": {"furthest_move": "O by 0.88 Å", "move_over_0.5_Å": "2 O and 1 Zn", "bonds_broken": "1 In–O and 1 Zn–O", "bonds_made": "1 In–O and 1 Zn–O"}, "atoms_within_3.5_Å_xyz": "In 1.41 -0.98 0.03; In -0.14 0.94 -1.65; In -2.09 0.47 1.35; O -2.23 1.00 -0.71; Zn 1.10 2.18 0.98; O -0.48 1.59 2.04; O 2.11 0.64 1.60; O -1.69 -1.65 1.53; O 0.81 2.63 -0.81; O 0.16 -2.78 -0.79; O 1.66 -2.04 1.84; Zn -1.68 -2.74 -0.14; O -0.24 -0.46 -3.26; Zn 0.92 0.49 3.17; Zn -0.08 -2.10 2.66", "formation_energy_eV": {"r²SCAN": 2.73, "HSE06": 2.48, "DD-PBE0": 2.49, "HISS": 2.88, "HSE06, relaxed": 2.5}}], "level_(+2/0)_from_the_conduction_edge_eV": {"r²SCAN": 0.69, "HSE06": 0.54, "DD-PBE0": 0.24, "HISS": 0.29, "HSE06, relaxed": 0.53}, "methods_agree_on_its_sign": true, "notes": ["The defect was undone at 38 minima of charge +2, and the film gained under 0.05 eV at each."], "run_times": ["rough r²SCAN relaxations of a search, in our DFT code, 105 runs (155 to 156 atoms): 7 to 83 s each on one H200.", "relaxations with a learned potential, and not DFT, 2 runs (155 atoms): 57 to 59 s each on one shared H100.", "anneals by molecular dynamics, and relaxations with a learned potential, and not DFT, 2 runs (155 atoms): 305 to 322 s each on one shared H100.", "r²SCAN single points at the search's sites, with the search for lower states, in our DFT code, 6 runs (155 atoms): 49 to 74 s each on one H200.", "r²SCAN relaxation and single point, in our DFT code, 11 runs (155 to 156 atoms): 11 to 18 s each on one H200.", "single points in HSE06, DD-PBE0, HISS, with the search for lower states, in our DFT code, 17 runs (155 to 156 atoms): 33 to 41 s each on one H200.", "HSE06 relaxation and single point, in our DFT code, 12 runs (155 to 156 atoms): 17 to 27 s each on one H200.", "single points in r²SCAN, HSE06, DD-PBE0, HISS, with the search for lower states, in our DFT code (156 atoms): 111 s on one H200.", "single points in HSE06, with the search for lower states, in our DFT code (156 atoms): 34 s on one H200.", "the whole cell's rough r²SCAN force constants, by finite differences, in our DFT code, 15 runs (155 atoms): 91 to 161 s each on one H200.", "r²SCAN relaxation and single point, in our DFT code (155 atoms): 14 s on one H100.", "single points in HSE06, DD-PBE0, HISS, with the search for lower states, in our DFT code, 5 runs (155 atoms): 41 to 57 s each on one H100.", "r²SCAN saddle search and single point, in our DFT code, 6 runs (155 atoms): 12 to 19 s each on one H200.", "HSE06 saddle search and single point, in our DFT code, 6 runs (155 atoms): 21 to 25 s each on one H200.", "the molecule O₂ in each method, in our DFT code (2 atoms): 65 s on one H200.", "r²SCAN saddle search and single point, in our DFT code, 4 runs (155 atoms): 164 to 260 s each on 8 vCPUs (AMD EPYC, Intel Xeon).", "HSE06 saddle search and single point, in our DFT code, 4 runs (155 atoms): 26 to 33 s each on one H100.", "the whole cell's rough r²SCAN force constants, by finite differences, in our DFT code, 4 runs (155 atoms): 111 to 134 s each on one H100."]}